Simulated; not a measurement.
{"formula": "C11H12AgBrN2", "space_group": "P-1", "property": "refractive index and optical absorption", "method": {"name": "r²SCAN+rVV10 by independent particles, moved to HSE06's gap, without excitons, local fields, phonons or spin–orbit coupling", "program": "dft", "known_error": "In our tests on 54 crystals with direct gaps over 1.2 eV, it missed the refractive index measured below the gap by 3% on average, while Abbe numbers were about a quarter too high, and absorption near the edge was often only half the measured."}, "notes": ["Local fields would lower the index and the absorption most for light polarised perpendicular to its chains.", "The onsets share the error of HSE06's gap. In our tests on 80 compounds of Cu or Ag, HSE06 missed the measured gap by 0.35 eV on average, and was usually too narrow.", "Coordinates of k are in the reciprocal axes of the conventional cell.", "The remaining notes are on the crystal's structure and ground state.", "r²SCAN+rVV10 puts Cu's and Ag's filled d levels too high, so such a compound's gap is typically 0.6 to 1.1 eV too narrow, and can close."], "values": {"refractive_index_at_long_wavelengths": 1.84, "electronic_permittivity": 3.37, "refractive_index_at_589_nm": 1.89, "refractive_index_at_589_nm_by_polarisation": {"at 38° from b": 1.79, "at 35° from a": 1.9, "at 19° from c": 1.97}, "birefringence_at_long_wavelengths": 0.164, "birefringence_at_589_nm": 0.175, "abbe_number": 22, "onset_of_direct_absorption_at_1_per_μm_eV": 4.05, "onset_above_band_gap_eV": 0.18, "onset_of_direct_absorption_at_10_per_μm_eV": 4.07, "direct_absorption_at_589_nm_per_μm": 0, "efficiency_of_an_ideal_solar_cell_0.5_μm_thick_by_direct_absorption_percent": 0.0}, "structure": {"cell": {"a": 6.232, "b": 8.533, "c": 11.716, "alpha": 68.21, "beta": 85.33, "gamma": 69.84}, "sites": [["Ag", "1a", 0, 0, 0], ["Ag", "1d", 0.5, 0, 0], ["C", "2i", 0.0364, 0.2814, 0.5315], ["C", "2i", 0.099, 0.7971, 0.6565], ["C", "2i", 0.1306, 0.1354, 0.3839], ["C", "2i", 0.1313, 0.7513, 0.9816], ["C", "2i", 0.1458, 0.5728, 0.2034], ["C", "2i", 0.1732, 0.843, 0.7555], ["C", "2i", 0.1927, 0.6507, 0.5085], ["C", "2i", 0.1976, 0.1744, 0.4778], ["C", "2i", 0.26, 0.6904, 0.6017], ["C", "2i", 0.2623, 0.4511, 0.0342], ["C", "2i", 0.2656, 0.5254, 0.9099], ["N", "2i", 0.181, 0.5909, 0.0757], ["N", "2i", 0.1838, 0.7086, 0.8797], ["H", "2i", -0.0353, 0.6354, 0.2149], ["H", "2i", 0.0539, 0.97, 0.7578], ["H", "2i", 0.091, 0.31, 0.6048], ["H", "2i", 0.1996, 0.431, 0.2608], ["H", "2i", 0.2554, 0.0496, 0.343], ["H", "2i", 0.2452, 0.6387, 0.2296], ["H", "2i", 0.3077, 0.3124, 0.0951], ["H", "2i", 0.3178, 0.4628, 0.8426], ["H", "2i", 0.3189, 0.5683, 0.4661], ["H", "2i", 0.342, 0.8574, 0.7383], ["H", "2i", 0.3758, 0.1211, 0.5104], ["H", "2i", 0.4396, 0.6399, 0.6313], ["Br", "2i", 0.4877, 0.1572, 0.7745]], "relaxed_in": "r²SCAN+rVV10", "starting_structure": "a measured one from the Crystallography Open Database"}, "ground_state": {"method": "r²SCAN+rVV10", "program": "dft", "energy_above_hull_meV_per_atom": 204, "magnetic_order": "none"}, "notes_on_the_results": {"notes": ["Every transition is moved up by 0.85 eV, which makes the least direct gap 4.05 eV, as in HSE06. The band gap in HSE06 is 3.87 eV, and without phonons nothing is absorbed between the two.", "The transition across r²SCAN+rVV10's least direct gap, at the zone-boundary point k = (0, 0.5, 0), is allowed: its Kane energy 2|p|²/m is 1.48 eV, as a mean over polarisations.", "Some polarisation reaches 1 per μm at 4.05 eV, and at 4.83 eV all of them do, a spread of 0.78 eV. The first polarisation lies along a and the last at 35° from c, 66° apart.", "Up to 11 eV, the mean ε₂, smoothed by 0.1 eV, has peaks of 1.4 at 4.2 eV, 1.7 at 4.9 eV, 6.3 at 6.2 eV and 2.5 at 7.6 eV.", "The remaining notes are on the crystal's structure and ground state.", "Its volume ends 6% smaller than in the measured structure from which it began. The calculation leaves out thermal and zero-point expansion."]}, "run_times": {"this_property": ["HSE06 single point with band energies (54 atoms, 24 k-points, bands at 5 k-points): 20 s on 32 vCPUs (AMD EPYC).", "r²SCAN+rVV10 single point with independent-particle optics (54 atoms, 40 k-points, 223 bands, k·p interpolation between the k-points): 57 s on 16 vCPUs (Intel Xeon).", "r²SCAN+rVV10 single point with independent-particle optics (54 atoms, 40 k-points, 1 k-point for the optics, 76 empty bands): 22 s on 16 vCPUs (AMD EPYC).", "Together these used 32 vCPU-minutes."]}}